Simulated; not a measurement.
{"formula": "Ba5HfN4F2", "space_group": "Amm2", "property": "elastic stiffness", "method": {"name": "r²SCAN, from the stresses under strains of about 1% with the atoms relaxed, at 0 K", "program": "dft", "known_error": "In our tests of r²SCAN on semiconductors and insulators without moments, the bulk modulus was typically 6% from the measured one (167 crystals), and the shear modulus 4%, mostly too high (57)."}, "notes": ["The constants are the independent ones, in Voigt's notation, with x along a and y in the plane of a and b.", "The first three moduli are a polycrystal's, as Hill's means of Reuss's and Voigt's bounds, and they give the sound speeds and the Debye temperature. The hydrostatic bulk modulus is a single crystal's, in the limit of zero pressure. The minimum conductivity is Cahill's estimate of what vibrations alone would carry in the same solid fully disordered, at high temperature, and isn't the crystal's.", "An elastically stable crystal can still have unstable vibrations.", "The values leave out spin–orbit coupling.", "The remaining notes are on the crystal's structure and ground state.", "The gap in r²SCAN is typically 20 to 30% too narrow, by our tests."], "values": {"bulk_modulus_GPa": 59.5, "shear_modulus_GPa": 21.0, "young_modulus_GPa": 56.3, "poisson_ratio": 0.34, "elastically_stable": true, "elastic_constants_GPa": {"C11": 93.8, "C12": 46.0, "C13": 37.8, "C22": 78.8, "C23": 40.4, "C33": 118, "C44": 15.4, "C55": 18.4, "C66": 19.9}, "density_g_per_cm3": 6.04, "hydrostatic_bulk_modulus_GPa": 59.0, "bulk_modulus_bounds_GPa": [59.0, 59.9], "shear_modulus_bounds_GPa": [20.1, 21.9], "universal_anisotropy_index": 0.46, "bulk_over_shear_modulus": 2.83, "young_moduli_along_x_y_z_GPa": [64.9, 51.6, 94.7], "linear_compressibilities_along_x_y_z_per_TPa": [5.32, 7.42, 4.21], "longitudinal_sound_speed_km_per_s": 3.81, "transverse_sound_speed_km_per_s": 1.86, "mean_sound_speed_km_per_s": 2.09, "debye_temperature_K": 222, "minimum_lattice_thermal_conductivity_W_per_m_K": 0.53}, "structure": {"cell": {"a": 7.793, "b": 10.548, "c": 6.421}, "sites": [["Ba", "2a", 0, 0, 0], ["Ba", "8f", 0.2791, 0.1803, 0.4905], ["Hf", "2b", 0.5, 0, 0.0134], ["N", "4c", 0.2825, 0, 0.2024], ["N", "4e", 0.5, 0.1596, 0.8236], ["F", "4d", 0, 0.2124, 0.7636]], "relaxed_in": "r²SCAN", "starting_structure": "a calculated one from the Alexandria database"}, "ground_state": {"method": "r²SCAN", "program": "dft", "energy_above_hull_meV_per_atom": 36, "magnetic_order": "none"}, "run_times": {"this_property": ["r²SCAN relaxation in a fixed cell for the elastic constants, 7 runs (12 atoms, 72 k-points): from 6 s (2 steps) to 48 s (5 steps) on 16 vCPUs, summing to 3.1 min."]}}